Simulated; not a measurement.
{"material": "I-4 Zr₃Te(110) on Pm-3m SmRh(110)", "family": "joints between two conductors", "design": {"substrate": "SmRh", "film": "Zr3Te", "fit": 1}, "method": "One abrupt interface between two stoichiometric slabs in vacuum, at 0 K, with the film strained to the substrate. Indices are on the axes of each space group's standard setting. Each crystal was relaxed beforehand in r²SCAN+rVV10 in VASP. The learned potential PET-MAD ranked its faces and endings, and with D3 chose the arrangement, and but for magnetic metals and some other magnets set the film's thinning and inner displacements and each slab's far face, which DFT holds as they are. r²SCAN+rVV10 in our DFT code (PAW, 480 eV, dipole correction) relaxed up to 6 Å on each side of the interface, and the same atoms of each slab alone, for up to three pairs of endings. The values are those of the pair with the highest work of separation less the cost of its two cuts, which is the potential's less what the bare slabs gain in DFT.", "check_against_measurements": {"summary": "The works were compared with published values for 30 pairs. The 6 pairs of solid elements, whose values rest on estimated surface energies, were 0.27 J/m² off (root mean square), but the 24 of a metal on a carbide, nitride or boride, mostly measured as liquid drops and then raised by 28% (the median by which the solid metals' calculated surface energies exceed their liquids' measured surface tensions), were 1.3 J/m² too high on average, and their differences hardly beat predicting none (1.15 against 1.26 J/m²). The work functions of 41 faces, nearly all of elements, were 0.31 eV off, and 0.11 eV too low on average. Works between other compounds, and the distance, are unchecked. About a fifth of the library was added after this comparison: most of its magnets, ordered alloys and semimetals, every crystal of over 24 atoms, and those with Pr, Nd or a noble gas.", "properties": {"work of separation": {"bar": "missed, with an error in a change of 1.18 J/m², against a bar of 0.45 and 1.44 for predicting no change", "least_change_taken_as_resolved": "1.45 J/m²"}, "contact potential": {"bar": "missed, with an error in a change of 0.41 eV, against a bar of 0.30 and 0.82 for predicting no change", "least_change_taken_as_resolved": "0.45 eV"}}}, "warnings": ["The 4f electrons of Sm are held in the core, as for a trivalent atom, by pslibrary's PAW files with an added f projector that was set by agreement with VASP.", "Nothing tests how far the two crystals would react in time, or whether this interface could be grown. Other faces, endings or oxygen contents can give very different values."], "caution": "Some of these results are doubtful; see the notes after them.", "substrate": {"formula": "SmRh", "space_group": "Pm-3m", "lattice_lengths_A": [3.468, 3.468, 3.468], "face": "(110)", "cells_in_the_ending": 1, "outer_planes_before_relaxing": "SmRh, SmRh at 2.5 Å", "on_the_relaxed_bare_face": "each element's outermost atom lies at a depth of 0.0 Å for Sm and 0.3 Å for Rh", "bare_work_function_eV": 3.52}, "film": {"formula": "Zr3Te", "space_group": "I-4", "lattice_lengths_A": [11.365, 11.365, 5.649], "face": "(110)", "cells_in_the_ending": 1, "outer_planes_before_relaxing": "Zr, Zr₂ at 1.3 Å, Zr₂ at 1.7 Å, Zr at 3.0 Å", "on_the_relaxed_bare_face": "each element's outermost atom lies at a depth of 0.0 Å for Zr and 3.3 Å for Te", "note": "The lattice lengths are the unstrained crystal's, and the bare levels the strained film's.", "bare_work_function_eV": 3.55}, "fit": "3 cells of Zr₃Te(110) on 8 of SmRh(110), with [1-1-1] along [1-12], in 136.1 Å² and 176 atoms; the film is strained by +0.3% and −0.3% in the plane and +0.1% along its normal", "values": {"work_of_separation_J_per_m2": 3.11, "shortest_distance_across_A": 2.5, "contact_potential_eV": 0.03}, "standard_errors": {}, "definitions": {"work_of_separation_J_per_m2": "The energy to part the interface into two relaxed slabs, with the film still strained.", "shortest_distance_across_A": "The shortest distance between an atom of the substrate and one of the film.", "contact_potential_eV": "The film's work function less the substrate's, on the bare faces that join."}, "search": ["the learned potential PET-MAD, with D3's dispersion, relaxed 30 placings of 3 pairs of endings, and has a work of separation of 3.28 J/m² for this one", "SmRh ends, before relaxing and in one cell of its face, in SmRh, SmRh at 2.5 Å", "Zr₃Te ends, before relaxing and in one cell of its face, in Zr, Zr₂ at 1.3 Å, Zr₂ at 1.7 Å, Zr at 3.0 Å", "the potential has no spin, and was given Y in place of Sm"], "other_endings": ["in the same DFT with Zr₃Te ending in Zr₂, ZrTe at 0.6 Å, Te at 1.2 Å, Zr at 1.8 Å, which ranks 0.63 J/m² behind: contact potential −0.25 eV and work of separation 2.37 J/m², with a bare work function of 3.27 eV for Zr₃Te and Zr–Rh nearest across (its joined cell's furthest atom, of Rh, moved 1.04 Å)", "in the same DFT with Zr₃Te ending in Te, ZrTe at 0.6 Å, Zr₂ at 1.1 Å, Zr₂ at 2.8 Å, which ranks 1.36 J/m² behind: contact potential +0.25 eV and work of separation 1.74 J/m², with a bare work function of 3.78 eV for Zr₃Te and Zr–Rh nearest across (its joined cell's furthest atom, of Zr, moved 1.47 Å; less sure, for a rearranged joined cell)"], "bonding": "shortest distance across 2.50 Å (Zr–Rh, the film's atom first); contacts within 1.17 times their covalent radii and 0.7 Å of both atoms' shortest: Zr–Rh 16.9 per nm² at 2.50–3.15 Å, Zr–Sm 5.1 per nm² at 2.87–3.52 Å", "structure": {"cell_A": [[6.936, 4.905, 0.0], [-6.936, 14.714, 0.0], [0.0, 0.0, 40.32]], "symbols": "Sm Rh Sm Rh Sm Rh Sm Rh Sm Rh Sm Rh Sm Rh Sm Rh Sm Rh Sm Rh Sm Rh Sm Rh Sm Rh Sm Rh Sm Rh Sm Rh Sm Rh Sm Rh Sm Rh Sm Rh Sm Rh Sm Rh Sm Rh Sm Rh Sm Rh Sm Rh Sm Rh Sm Rh Sm Rh Sm Rh Sm Rh Sm Rh Sm Rh Sm Rh Sm Rh Sm Rh Sm Rh Sm Rh Sm Rh Sm Rh Te Te Zr Zr Zr Zr Zr Zr Te Te Zr Zr Zr Zr Zr Zr Te Te Zr Zr Zr Zr Zr Zr Te Te Zr Zr Zr Zr Zr Zr Te Te Zr Zr Zr Zr Zr Zr Te Te Zr Zr Zr Zr Zr Zr Te Te Zr Zr Zr Zr Zr Zr Te Te Zr Zr Zr Zr Zr Zr Te Te Zr Zr Zr Zr Zr Zr Te Te Zr Zr Zr Zr Zr Zr Te Te Zr Zr Zr Zr Zr Zr Te Te Zr Zr Zr Zr Zr Zr", "substrate_atoms": 80, "positions_from_the_learned_potential_A": [[-3.47, 9.81, 6.91], [-1.73, 12.25, 7.14], [-3.46, 12.26, 9.3], [-1.73, 9.81, 9.22], [-3.47, 9.81, 11.65], [-1.73, 12.26, 11.65], [-3.53, 12.17, 13.97], [-1.7, 9.78, 13.97], [-3.39, 9.63, 16.25], [-2.33, 11.83, 17.38], [-3.47, 14.71, 6.91], [-1.73, 17.16, 7.14], [-3.46, 17.17, 9.3], [-1.73, 14.71, 9.22], [-3.47, 14.71, 11.65], [-1.73, 17.17, 11.65], [-3.47, 17.08, 14.14], [-1.7, 14.73, 13.89], [-3.13, 14.3, 16.24], [-1.71, 17.31, 16.88], [-6.93, 14.71, 6.91], [1.74, 2.44, 7.14], [0.0, 2.45, 9.3], [-5.2, 14.71, 9.22], [0.0, 0.0, 11.65], [1.73, 2.45, 11.65], [-0.02, 2.45, 14.04], [-5.18, 14.68, 13.99], [0.01, 0.03, 16.41], [0.66, 2.81, 17.05], [0.0, 4.9, 6.91], [1.74, 7.35, 7.14], [0.0, 7.36, 9.3], [1.73, 4.9, 9.22], [0.0, 4.9, 11.65], [1.73, 7.36, 11.65], [0.03, 7.47, 13.95], [1.78, 4.9, 13.87], [0.04, 5.21, 16.04], [1.71, 7.46, 16.83], [0.0, 9.81, 6.91], [1.74, 12.25, 7.14], [0.0, 12.26, 9.3], [1.73, 9.81, 9.22], [0.0, 9.81, 11.65], [1.73, 12.26, 11.65], [-0.04, 12.28, 14.09], [1.69, 9.85, 13.98], [-0.01, 9.82, 16.45], [1.96, 12.21, 16.41], [0.0, 14.71, 6.91], [-5.2, 12.25, 7.14], [0.0, 17.17, 9.3], [1.73, 14.71, 9.22], [-0.0, 14.71, 11.65], [-5.2, 12.26, 11.65], [-0.03, 17.29, 13.95], [1.76, 14.65, 13.9], [0.16, 15.06, 16.13], [-5.33, 12.41, 17.13], [3.47, 4.9, 6.91], [5.21, 7.35, 7.14], [3.47, 7.36, 9.3], [5.2, 4.9, 9.22], [3.47, 4.9, 11.65], [5.2, 7.36, 11.65], [3.47, 7.33, 14.05], [5.17, 4.9, 14.02], [3.29, 4.88, 16.33], [4.84, 7.12, 17.06], [3.47, 9.81, 6.91], [-1.73, 7.35, 7.14], [-3.46, 7.36, 9.3], [-1.73, 4.9, 9.22], [3.47, 9.81, 11.65], [-1.73, 7.36, 11.65], [-3.45, 7.32, 13.94], [-1.77, 4.92, 13.88], [3.36, 9.78, 16.23], [-1.72, 7.33, 16.58], [-4.38, 13.02, 33.41], [0.24, 5.65, 32.87], [0.02, 19.23, 32.47], [2.98, 4.59, 32.13], [0.06, 2.93, 31.85], [-4.07, 16.42, 30.51], [-4.75, 13.24, 30.37], [1.08, 6.34, 30.05], [0.25, 0.72, 29.84], [3.15, 4.35, 29.29], [0.31, 3.41, 28.76], [5.39, 5.44, 27.52], [-4.93, 14.86, 27.43], [-3.21, 17.3, 27.09], [2.19, 5.8, 27.02], [0.06, 3.12, 25.77], [0.14, 0.13, 25.21], [2.57, 4.08, 24.68], [-4.74, 12.85, 24.53], [0.64, 6.25, 24.22], [-4.38, 15.98, 24.02], [0.56, 3.38, 22.48], [6.81, 5.16, 22.28], [3.43, 4.79, 21.95], [-4.4, 13.86, 21.88], [0.84, 6.08, 21.27], [-4.26, 16.56, 20.84], [-6.06, 13.6, 19.43], [-0.29, 1.81, 19.43], [1.53, 4.27, 19.18], [4.68, 4.14, 18.98], [-4.14, 16.45, 17.98], [4.87, 6.48, 33.41], [2.55, 13.82, 32.87], [2.34, 7.79, 32.47], [-1.65, 7.86, 32.13], [2.37, 11.11, 31.85], [-1.76, 4.98, 30.51], [4.5, 6.7, 30.37], [-3.54, 9.61, 30.05], [2.56, 8.9, 29.84], [-1.47, 7.62, 29.29], [2.62, 11.58, 28.76], [0.77, 8.71, 27.52], [4.32, 8.32, 27.43], [-0.9, 5.86, 27.09], [-2.43, 9.07, 27.02], [2.37, 11.3, 25.77], [2.45, 8.3, 25.21], [-2.05, 7.35, 24.68], [4.51, 6.31, 24.53], [-3.99, 9.52, 24.22], [-2.06, 4.53, 24.02], [2.84, 11.52, 22.49], [2.17, 8.42, 22.27], [-1.23, 8.05, 21.93], [4.85, 7.31, 21.8], [-3.81, 9.2, 21.21], [-2.05, 5.14, 20.87], [3.18, 7.12, 19.18], [1.81, 9.99, 19.41], [-3.32, 7.4, 18.85], [-0.12, 7.34, 18.77], [-1.67, 4.43, 18.36], [0.24, 9.75, 33.41], [-2.07, 17.09, 32.87], [-2.29, 11.06, 32.47], [0.67, 16.03, 32.13], [-2.25, 14.38, 31.85], [0.55, 13.15, 30.51], [-0.12, 9.97, 30.37], [-1.23, 17.78, 30.05], [-2.06, 12.17, 29.84], [0.84, 15.79, 29.29], [-2.01, 14.85, 28.76], [-3.86, 11.98, 27.52], [-0.31, 11.59, 27.43], [1.41, 14.03, 27.09], [-0.12, 17.24, 27.02], [-2.25, 14.57, 25.77], [-2.18, 11.57, 25.21], [0.26, 15.52, 24.68], [-0.11, 9.58, 24.53], [-1.68, 17.7, 24.22], [0.25, 12.71, 24.02], [-1.75, 14.8, 22.5], [-2.5, 11.61, 22.27], [1.15, 16.2, 21.94], [0.2, 10.57, 21.83], [-1.42, 17.47, 21.34], [0.23, 13.29, 20.83], [-1.6, 10.27, 19.41], [-2.81, 13.3, 19.47], [-0.99, 15.73, 19.1], [-4.84, 10.66, 18.91], [0.14, 12.69, 18.11]], "relaxed_positions_A": [[-3.47, 9.81, 6.91], [-1.73, 12.25, 7.14], [-3.46, 12.26, 9.3], [-1.73, 9.81, 9.22], [-3.47, 9.81, 11.65], [-1.73, 12.26, 11.65], [-3.54, 12.17, 14.1], [-1.72, 9.82, 14.01], [-3.39, 9.61, 16.44], [-2.41, 11.82, 17.63], [-3.47, 14.71, 6.91], [-1.73, 17.16, 7.14], [-3.46, 17.17, 9.3], [-1.73, 14.71, 9.22], [-3.47, 14.71, 11.65], [-1.73, 17.17, 11.65], [-3.47, 17.1, 14.24], [-1.71, 14.69, 13.97], [-3.11, 14.38, 16.39], [-1.68, 17.26, 17.22], [-6.93, 14.71, 6.91], [1.74, 2.44, 7.14], [0.0, 2.45, 9.3], [-5.2, 14.71, 9.22], [0.0, 0.0, 11.65], [1.73, 2.45, 11.65], [-0.02, 2.47, 14.19], [-5.17, 14.7, 14.06], [0.02, -0.01, 16.54], [0.58, 2.84, 17.36], [0.0, 4.9, 6.91], [1.74, 7.35, 7.14], [0.0, 7.36, 9.3], [1.73, 4.9, 9.22], [0.0, 4.9, 11.65], [1.73, 7.36, 11.65], [0.02, 7.47, 14.03], [1.78, 4.88, 13.94], [0.1, 5.27, 16.25], [1.79, 7.51, 17.4], [0.0, 9.81, 6.91], [1.74, 12.25, 7.14], [0.0, 12.26, 9.3], [1.73, 9.81, 9.22], [0.0, 9.81, 11.65], [1.73, 12.26, 11.65], [-0.04, 12.27, 14.25], [1.71, 9.85, 14.02], [-0.0, 9.74, 16.64], [1.98, 12.11, 16.69], [0.0, 14.71, 6.91], [-5.2, 12.25, 7.14], [0.0, 17.17, 9.3], [1.73, 14.71, 9.22], [0.0, 14.71, 11.65], [-5.2, 12.26, 11.65], [-0.03, 17.25, 14.03], [1.73, 14.69, 13.97], [0.19, 15.05, 16.36], [-5.28, 12.4, 17.43], [3.47, 4.9, 6.91], [5.21, 7.35, 7.14], [3.47, 7.36, 9.3], [5.2, 4.9, 9.22], [3.47, 4.9, 11.65], [5.2, 7.36, 11.65], [3.48, 7.3, 14.09], [5.19, 4.9, 14.07], [3.3, 4.88, 16.49], [4.89, 7.03, 17.45], [3.47, 9.81, 6.91], [-1.73, 7.35, 7.14], [-3.46, 7.36, 9.3], [-1.73, 4.9, 9.22], [3.47, 9.81, 11.65], [-1.73, 7.36, 11.65], [-3.45, 7.32, 14.06], [-1.73, 4.9, 13.92], [3.4, 9.67, 16.3], [-1.78, 7.24, 17.02], [-4.36, 13.06, 33.72], [0.26, 5.69, 33.18], [0.04, 19.27, 32.78], [3.0, 4.63, 32.44], [0.08, 2.97, 32.15], [-4.06, 16.46, 30.82], [-4.73, 13.28, 30.68], [1.1, 6.38, 30.36], [0.27, 0.76, 30.15], [3.17, 4.39, 29.6], [0.32, 3.45, 29.07], [5.41, 5.48, 27.83], [-4.91, 14.9, 27.74], [-3.19, 17.34, 27.39], [2.21, 5.84, 27.33], [0.08, 3.16, 26.08], [0.15, 0.17, 25.51], [2.59, 4.12, 24.98], [-4.72, 12.89, 24.84], [0.65, 6.29, 24.53], [-4.36, 16.02, 24.33], [0.56, 3.38, 22.82], [6.8, 5.14, 22.59], [3.41, 4.77, 22.26], [-4.42, 13.86, 22.15], [0.82, 6.07, 21.61], [-4.29, 16.57, 21.12], [-6.09, 13.62, 19.71], [-0.35, 1.82, 19.73], [1.47, 4.26, 19.49], [4.68, 4.16, 19.24], [-4.18, 16.46, 18.23], [4.89, 6.52, 33.72], [2.57, 13.86, 33.18], [2.35, 7.83, 32.78], [-1.63, 7.9, 32.44], [2.39, 11.15, 32.15], [-1.74, 5.01, 30.82], [4.52, 6.74, 30.68], [-3.52, 9.65, 30.36], [2.58, 8.94, 30.15], [-1.46, 7.66, 29.6], [2.64, 11.62, 29.07], [0.79, 8.75, 27.83], [4.33, 8.36, 27.74], [-0.88, 5.9, 27.39], [-2.42, 9.11, 27.33], [2.39, 11.34, 26.08], [2.47, 8.34, 25.51], [-2.04, 7.39, 24.98], [4.53, 6.35, 24.84], [-3.97, 9.56, 24.53], [-2.05, 4.57, 24.33], [2.83, 11.51, 22.82], [2.18, 8.41, 22.58], [-1.28, 8.03, 22.22], [4.85, 7.31, 22.13], [-3.85, 9.22, 21.55], [-2.04, 5.12, 21.15], [3.17, 7.1, 19.59], [1.81, 9.96, 19.66], [-3.35, 7.44, 19.21], [-0.17, 7.33, 19.13], [-1.75, 4.48, 18.54], [0.26, 9.79, 33.72], [-2.06, 17.13, 33.18], [-2.27, 11.1, 32.78], [0.68, 16.07, 32.44], [-2.23, 14.42, 32.15], [0.57, 13.19, 30.82], [-0.11, 10.01, 30.68], [-1.21, 17.82, 30.36], [-2.04, 12.2, 30.15], [0.86, 15.83, 29.6], [-1.99, 14.89, 29.07], [-3.84, 12.02, 27.83], [-0.29, 11.63, 27.74], [1.43, 14.07, 27.39], [-0.1, 17.28, 27.33], [-2.23, 14.61, 26.08], [-2.16, 11.61, 25.51], [0.28, 15.56, 24.98], [-0.09, 9.62, 24.84], [-1.66, 17.73, 24.53], [0.27, 12.75, 24.33], [-1.77, 14.79, 22.82], [-2.49, 11.61, 22.53], [1.09, 16.2, 22.22], [0.2, 10.56, 22.1], [-1.47, 17.48, 21.62], [0.19, 13.28, 21.09], [-1.59, 10.28, 19.67], [-2.82, 13.3, 19.72], [-1.05, 15.71, 19.38], [-4.83, 10.71, 19.22], [0.17, 12.59, 18.35]], "largest_force_eV_per_A": 0.059}, "notes_on_the_results": {"known_limit": "Where our DFT code holds a lanthanide's 4f shell in the core, it uses pslibrary's PAW files with an added f projector. That projector was set by agreement with VASP, so a repeat in VASP isn't wholly independent. ", "warnings": ["The joined cell has rearranged, moving an atom of Rh in SmRh by 1.5 Å, and another search could end elsewhere."]}, "run_times": ["structure search with the learned potential PET-MAD and D3 (176 atoms): 287 s on 16 vCPUs (AMD EPYC).", "r²SCAN+rVV10 relaxation of a slab in our DFT code, 7 runs (80 to 176 atoms): 62 to 2,318 s each on 16 vCPUs (AMD EPYC, Intel Xeon).", "r²SCAN+rVV10 single point of a slab in our DFT code, 3 runs (176 atoms): 546 to 751 s each on 60 vCPUs (Intel Xeon).", "r²SCAN+rVV10 single point of a slab in our DFT code, 4 runs (80 to 96 atoms): 39 to 150 s each on 16 vCPUs (AMD EPYC)."]}